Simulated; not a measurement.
{"formula": "HfPtGa6", "space_group": "R-3m", "property": "electric field gradients and quadrupole couplings", "method": {"name": "r²SCAN", "program": "dft", "known_error": "These runs use's own PAW data, which differ from the ground state's."}, "notes": ["The gradients are for atoms at rest. Vzz is the tensor's principal value of largest size. A coupling is the size of eQVzz/h, for the isotope's tabulated quadrupole moment Q (Stone, IAEA, INDC(NDS)-0833, 2021).", "Spin–orbit coupling is left out, which can move the gradients at and beside Hf and Pt. In our tests it moved some heavy elements' by next to nothing, and Bi's in Bi₂Se₃ by over half.", "We haven't compared a gradient at Pt with measurement, so the known error doesn't cover it."], "caution": "Some of these results are doubtful; see the notes after them.", "structure": {"cell": {"a": 8.663, "c": 6.757}, "sites": [["Hf", "3a", 0, 0, 0], ["Pt", "3b", 0, 0, 0.5], ["Ga", "18h", 0.1487, 0.8513, 0.65]], "relaxed_in": "r²SCAN", "starting_structure": "a calculated one from the Alexandria database"}, "values": {"sites": {"Hf": {"Vzz_1e21_V_per_m2": 25.5, "asymmetry": 0.0, "isotope": "177Hf", "quadrupole_coupling_size_MHz": 2075, "highest_NQR_line_MHz": 445}, "Pt": {"Vzz_1e21_V_per_m2": 0.5, "asymmetry": 0.0, "Vzz_axis": "along c"}, "Ga": {"Vzz_1e21_V_per_m2": -13.9, "asymmetry": 0.3, "isotope": "69Ga", "quadrupole_coupling_size_MHz": 57.5, "highest_NQR_line_MHz": 29.2}}}, "ground_state": {"method": "r²SCAN", "program": "dft", "energy_above_hull_meV_per_atom": 101, "magnetic_order": "none"}, "notes_on_the_results": {"notes": ["By Löwdin's projections in the DFT code, Pt's d orbitals hold 8.93 electrons, and dxy + dx²−y² − (dxz + dyz)/2 − dz² is −0.12, with z along the axis of Vzz. These counts move charge from anions to cations, so they compare only between sites with like neighbours, and to about 0.03 electron. A positive imbalance makes Vzz more positive, but uneven p orbitals, which aren't counted, often outweigh it.", "The gradient at Pt is what is left of large parts that cancel.", "At Hf and Ga, a coarser mesh of k-points may change the gradient by up to a quarter, or by 0.04 × 10²¹ V/m² where it is small."]}, "run_times": {"this_property": ["r²SCAN single point with electric field gradients (8 atoms, 15×15×15 k-mesh): 57 s on 4 vCPUs (Intel Xeon).", "r²SCAN single point with electric field gradients on a coarser k-mesh as a check (8 atoms, 1,408 k-points): 28 s on 4 vCPUs (Intel Xeon).", "r²SCAN single point (8 atoms, 9×9×9 k-mesh): 40 s on 4 vCPUs (Intel Xeon).", "Together these used 8.3 vCPU-minutes."]}}